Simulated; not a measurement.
{"formula": "YMg2Cr3S8", "space_group": "R-3m", "property": "electric field gradients and quadrupole couplings", "method": {"name": "r²SCAN", "program": "dft", "known_error": "In our tests on 74 crystals, none a known magnet or with a U, 83 quadrupole couplings lay typically 10% from the measured ones, but small ones can be far off, and in four salts with nearly degenerate d orbitals Fe's Mössbauer splittings were mostly 1.6 to 3 times too large."}, "notes": ["The gradients are for atoms at rest. Vzz is the tensor's principal value of largest size. A coupling is the size of eQVzz/h, for the isotope's tabulated quadrupole moment Q (Stone, IAEA, INDC(NDS)-0833, 2021). A site's number counts its element's sites in the structure's order.", "The gradients are those of the magnetic state, whose order, uneven filling of the orbitals or slight distortion can give a site a gradient or an asymmetry that the structure's symmetry forbids. Where it makes a site's atoms differ, the largest is given. An NQR line leaves out the hyperfine field of that order, which would split it.", "The remaining notes are on the crystal's structure and ground state.", "r²SCAN can choose the wrong magnetic order, or give one to a crystal that really has none."], "caution": "The crystal's structure or ground state is in some doubt; see the notes after the results.", "structure": {"cell": {"a": 7.322, "c": 18.297}, "sites": [["Y", "3a", 0, 0, 0], ["Mg", "6c", 0, 0, 0.3755], ["Cr", "9d", 0.5, 0, 0.5], ["S", "6c", 0, 0, 0.2374], ["S", "18h", 0.1587, 0.8413, 0.0961]], "relaxed_in": "r²SCAN", "starting_structure": "a calculated one from the Materials Project"}, "values": {"sites": {"Y": {"Vzz_1e21_V_per_m2": -4.32, "asymmetry": 0.0}, "Mg": {"Vzz_1e21_V_per_m2": -0.24, "asymmetry": 0.0, "Vzz_axis": "along c (towards a neighbouring S)", "isotope": "25Mg", "quadrupole_coupling_size_MHz": 1.14, "highest_NQR_line_MHz": 0.342}, "Cr": {"Vzz_1e21_V_per_m2": 1.85, "asymmetry": 0.42, "isotope": "53Cr", "quadrupole_coupling_size_MHz": 6.72, "highest_NQR_line_MHz": 3.46}, "S1": {"Vzz_1e21_V_per_m2": -0.042, "asymmetry": 0.0, "isotope": "33S", "quadrupole_coupling_size_MHz": 0.07, "highest_NQR_line_MHz": 0.035}, "S2": {"Vzz_1e21_V_per_m2": -7.28, "asymmetry": 0.12, "isotope": "33S", "quadrupole_coupling_size_MHz": 12.2, "highest_NQR_line_MHz": 6.13}}}, "ground_state": {"method": "r²SCAN", "program": "dft", "energy_above_hull_meV_per_atom": 53, "magnetic_order": "antiferromagnetic"}, "notes_on_the_results": {"notes": ["The remaining notes are on the crystal's structure and ground state.", "Without a U, the gap in r²SCAN of a compound with moments on an open d shell can be several times too narrow."]}, "run_times": {"this_property": ["r²SCAN single point with electric field gradients (28 atoms, 75 k-points, spin-polarised): 20 s on 16 vCPUs (AMD EPYC)."]}}